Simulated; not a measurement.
{"material": "amorphous Si₉₃Sr₇ oxynitride with 67% N", "nominal_atomic_percent": {"N": 39.6, "O": 19.51, "Si": 38.03, "Sr": 2.86}, "how_its_cells_were_made": "The learned potential PET-MAD-S 1.6 cooled 6 melts of about 100 atoms (starting temperature 3700 to 4400 K) at 82 to 97 K/ps, with its pressure corrected to DFT's, to 45% of their starting temperature, and then to 300 K in a few ps. VASP, in r²SCAN+rVV10 without spin, then relaxed each glass's atoms and volume at 0 K. Springs kept the hot anions from pairing. So fast a quench leaves more disorder than a real glass has, and the composition may really crystallise or unmix.", "cell": "Number 4 of 6. One cell's values scatter about the glass's.", "atoms_in_the_cell": {"N": 40, "O": 20, "Si": 39, "Sr": 2}, "structure": {"method": "A learned potential's quench, last relaxed in r²SCAN+rVV10 by our DFT code.", "cubic_cell_side_angstrom": 10.521, "positions_angstrom": {"N": [[10.2, 8.25, 5.52], [6.38, 8.34, 2.75], [5.08, 5.76, 2.21], [5.52, 2.93, 1.84], [4.76, 7.18, 6.82], [1.49, 3.5, 9.64], [9.07, 6.44, 3.52], [1.07, 8.47, 10.51], [8.58, 9.87, 7.22], [8.11, 4.31, 5.45], [1.45, 3.41, 5.42], [4.36, 2.56, 4.79], [0.72, 10.31, 7.31], [2.42, 0.79, 5.48], [8.6, 4.73, 9.18], [5.89, 9.33, 7.74], [10.01, 3.78, 3.37], [0.96, 7.85, 2.88], [7.75, 6.79, 0.66], [10.32, 5.94, 1.05], [2.48, 8.64, 5.76], [3.91, 7.55, 3.89], [9.11, 2.26, 7.71], [3.26, 4.29, 0.92], [9.35, 1.74, 5.04], [2.54, 9.92, 3.27], [6.46, 2.89, 8.3], [7.99, 1.67, 0.95], [9.83, 0.25, 9.69], [7.58, 7.3, 6.37], [6.14, 4.65, 10.4], [6.97, 1.25, 6.11], [5.56, 0.15, 1.73], [1.53, 1.99, 3.42], [4.04, 4.73, 8.58], [7.78, 4.68, 2.27], [4.11, 2.47, 9.87], [3.06, 5.68, 6.01], [6.81, 1.04, 3.6], [4.92, 10.22, 4.67]], "O": [[2.3, 2.12, 7.72], [5.79, 8.48, 0.14], [3.57, 8.83, 1.36], [8.1, 9.57, 4.67], [4.44, 10.39, 9.84], [3.38, 8.25, 8.89], [0.71, 0.28, 1.46], [1.97, 6.1, 9.55], [1.0, 7.64, 7.82], [2.67, 4.9, 3.45], [3.56, 10.44, 7.49], [6.27, 6.12, 4.43], [1.92, 0.62, 9.75], [0.73, 5.98, 4.98], [2.55, 6.74, 1.56], [3.12, 1.47, 1.54], [7.28, 0.46, 9.2], [5.88, 4.94, 6.68], [6.65, 6.78, 8.75], [8.14, 9.46, 0.84]], "Si": [[0.86, 7.17, 1.29], [9.76, 0.41, 7.96], [0.95, 8.72, 6.56], [8.28, 0.34, 10.51], [7.33, 5.75, 9.81], [2.73, 8.3, 2.71], [7.02, 5.67, 5.78], [5.48, 1.37, 4.93], [5.89, 9.94, 3.25], [5.47, 6.97, 3.33], [1.9, 7.69, 9.21], [10.51, 7.19, 4.13], [2.45, 2.15, 9.34], [3.4, 5.43, 2.12], [3.16, 9.98, 4.82], [2.19, 0.66, 7.1], [0.76, 10.21, 10.46], [0.23, 2.68, 4.29], [2.73, 4.65, 9.82], [4.39, 5.49, 7.11], [7.06, 8.26, 1.09], [4.76, 9.63, 0.67], [7.05, 0.06, 7.65], [6.26, 7.68, 7.46], [8.71, 4.68, 3.77], [5.27, 3.63, 9.22], [8.31, 2.64, 6.16], [6.18, 4.53, 1.59], [4.0, 2.72, 1.04], [2.69, 2.29, 4.78], [6.58, 1.57, 1.86], [3.55, 7.31, 5.6], [8.0, 3.24, 8.72], [1.98, 4.95, 4.92], [1.96, 0.73, 2.43], [8.83, 6.08, 1.79], [8.07, 0.66, 4.73], [4.34, 9.51, 8.5], [8.61, 8.63, 5.96]], "Sr": [[10.15, 3.3, 0.95], [0.31, 4.81, 7.79]]}}, "density": {"method": "The volume that VASP's r²SCAN+rVV10 gave after the learned potential's quench.", "known_error": "It was 4% from the measured density (root mean square) in 45 oxide glasses and dense films.", "g_per_cm3": 3.07}, "thermal_conductivity": {"method": "Calculated by the harmonic theory of Allen and Feldman, in r²SCAN+rVV10 without spin, by our plane-wave PAW DFT code. That relaxed the cell's atoms again at its volume, to 0.003 eV/Å, and found its force constants by perturbation theory, at 500 eV and Γ. They were interpolated to 4×4×4 wavevectors, with the long-ranged forces of the Born charges. A mode's diffusivity sums its couplings to the others by the heat flux, and we gave that sum's delta function a Gaussian's standard deviation of 1.7 meV, which is four spacings of the lower half of the modes. The modes have Bose–Einstein statistics, and the structure is frozen at every temperature. Anharmonicity, the long free paths of sound waves, any electrons' heat and a film's interfaces are left out.", "known_error": "It usually reads low, and it failed its check on films. For about 55 bulk oxide glasses at room temperature, it gave a median 0.8 of the measured value, and 0.65 to 1.1 for eight in ten. About a quarter of those were measured as diffusivities, which we multiplied by our own heat capacities. For 19 oxide and nitride films the median was 0.8 too, but that range was 0.5 to 1.6, and it predicted the changes between one laboratory's films no better than assuming none. In–Zn and In–Ga–Zn oxides read 0.45 to 0.75, and no oxide of Hf or Zr could be checked. Other temperatures are nearly unchecked, and the cold values can be much lower still, as Si₃N₄'s was at 100 K.", "at_300_k_w_per_m_k": 1.19, "along_x_y_and_z_at_300_k_w_per_m_k": [1.18, 1.22, 1.19], "by_temperature_w_per_m_k": {"100 K": 0.449, "150 K": 0.719, "200 K": 0.924, "250 K": 1.08, "300 K": 1.19, "400 K": 1.35, "500 K": 1.44, "600 K": 1.51}}, "dielectric_response": {"method": "Perturbation theory in r²SCAN+rVV10 by our DFT code, on a shifted 2×2×2 mesh, with the ions' part from the harmonic modes at Γ. One soft mode can dominate that part in a cell.", "known_error": "These weren't themselves checked against measurements. In 356 oxide cells both constants were a median 2% above those of a method in VASP, whose static constant erred by about 25% against measured oxides. That one was 1.6 to 1.8 times too high for five of nine films with much La or Zr, and only 0.4 to 0.6 of the four highest measured constants, those of Nb₂O₅, SrTa₂O₆, LaLuO₃ and a bismuth borate.", "electronic_dielectric_constant": 3.62, "static_dielectric_constant": 8.09, "mean_born_charges_e": {"N": -2.33, "O": -1.98, "Si": 3.27, "Sr": 2.55}}, "run_times": ["r²SCAN+rVV10 relaxation, perturbation theory with a field and Allen–Feldman sums in our DFT code (101 atoms): 385 s on 16 vCPUs (AMD EPYC)."]}